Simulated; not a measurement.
{"film": "amorphous Ga–Zn oxide (Ga:Zn = 5:1)", "defect": "one added Cl", "series": "Added Cl atoms in amorphous Ga–Zn oxide (Ga:Zn = 5:1), from site to site", "method": "Plane-wave PAW DFT in our DFT code, at the one k-point (¼, ¼, ¼) and at the film's own fixed lattice. r²SCAN found the structures, with the middle of a smooth cutoff at 330 eV in the searches and then at 540 eV. HSE06, DD-PBE0 and HISS are single points at those structures, at 510 eV. DD-PBE0 has 1/ε∞ = 0.309 of exact exchange, by the film's calculated ε∞, and HISS is a double range-separated hybrid. An even number of electrons was relaxed without spin, and then tested for a lower magnetic state in r²SCAN, but not in the hybrids. \"HSE06, relaxed\" is no single point, but has each structure converged again in HSE06. At each charge DFT relaxed starting structures about the site. Where a first round of those gave a form of the wanted sort, with an even number of electrons, a learned potential proposed more. The lowest form of that sort was taken, which needn't be the lowest in the cell. Where hops were searched, it then settled, step by step, into any lower minimum that it reaches with its charge kept, either over less than 0.2 eV or, if that minimum is no hop away, by a way no higher than its lowest hop. The film wasn't annealed about it. Only the ion Cl⁻ was searched, between the film's atoms or in the place of an O that it pushes out. The first starts lay within about 3.5 Å of the chosen O, and were followed wherever they relaxed to. A formation energy has the Fermi level at the same method's conduction edge, counts Cl from ½Cl₂ at rest, and has Kumagai and Oba's correction for a charge's images. The edges are from a 2×2×2 mesh through Γ. Electrons that spread over more than a quarter of the atoms are the band's, and give no value. Atoms' charges and spins, lengths and harmonic wavenumbers are r²SCAN's, the last with all but the defect's own atoms held. A free energy adds the ideal gases, those atoms' modes and an O₂'s spin states, less the chosen O's three modes for each O of the film that those atoms include or replace, and no other change in the film's vibrations or edges. To see whether the glass itself had relaxed, each of r²SCAN's forms was undone and relaxed, which can miss a gain. A form one hop away wasn't, and may include one. It's the end of a hop that was recorded, and others may end lower. In, Ga and Zn count as bonded to O, F or N within 2.65, 2.35 and 2.5 Å, and to Cl within 0.35 more. Two anions are bonded within 2.1 Å, or 2.3 with Cl. A metal's count of O leaves out an added O₂. Its bond to O is broken or made if it passes that length by 0.15 Å on both sides. Coordinates are in Å from the middle of the defect's anions, or from the O that has most of a lone hole, as are a form's distances to the chosen site and to other forms. The film's change leaves out any atom that is added or taken out, with its bonds.", "film's_making": "The film is modelled by 8 cubic, periodic and stoichiometric cells of 174 atoms, with no surface and no hydrogen of their own. A learned potential cooled each from a melt, at 10 K/ps from 1,900 to 700 K, at no pressure. r²SCAN relaxed the cells to zero pressure, though a cube keeps a shear stress of about 1 GPa, and aged them: it put a vacancy (neutral, and +2) or a proton at each O, or a hydride beside each metal atom, relaxed, undid that and relaxed again, and kept any form that was over 0.04 eV lower with no O–O or metal–metal bond. A wider search can still find lower ones. A sputtered or ALD film isn't made so, and its structure may differ.", "known_errors": "At 30 sites of ten such defects in three compositions, r²SCAN's search was repeated with up to twice the starts and other random shakes. Of their 55 forms, 51 kept their energy within 0.05 eV. The other four differed by 0.3 to 0.5 eV (20 to 35% of r²SCAN's mean gap), two each way, so a search can miss a lower form. In cells four times as large, relaxed again in r²SCAN at the lower cutoff and with no new search, 55 formation energies moved by 0.13 eV, and 39 levels by 0.12 (root mean squares; both about 9% of that gap). Those of charged added O, of two holes and of two trapped electrons moved by up to 0.5. At the same structures, 16 r²SCAN levels differed in VASP by 0.04 eV, and 47 formation energies by 0.08 (root mean squares; 3 and 6% of that gap).", "lab_check": "No energy or level of this defect in an amorphous film was compared with a measurement, so those and their trends with composition are unchecked. In crystals, the enthalpies of making ZnCl₂, GaCl₃ and InCl₃ from their metals' oxides and Cl₂, with O₂ given off, were compared with measured ones, at 298 K and with r²SCAN's harmonic modes. HSE06's were 0.06 eV off for each Cl (a root mean square; 25% of these small enthalpies), within our bar of 0.2 eV, r²SCAN's 28%, DD-PBE0's 24% and HISS's 9%. HSE06's changes between metals were off by 12% of the measured changes, within our bar of 50%. None has dispersion, which would lower these open crystals, so errors may cancel there. HSE06's gap of amorphous InGaZnO₄ is 21% under measured ones, and DD-PBE0's and HISS's are 8 to 9% over.", "cell": {"atoms": "Ga60 Zn12 O102", "side_Å": 12.78, "film's_density_g/cm³": 5.2}, "site": "cell 6, site 113, an O that was chosen at random, apart from its cell's others", "cell's_gap_eV": {"r²SCAN": 2.15, "HSE06": 3.37, "DD-PBE0": 4.68, "HISS": 4.33, "HSE06, relaxed": 3.42}, "calculated_static_permittivity_in_the_correction": 11.0, "charges": [{"charge": "−1", "starting_structures": "54", "it_is": "a chloride ion", "its_anions": [{"atom": "Cl", "its_metals_(and_how_many_O_each_has)": "Ga at 2.42 Å (4 O), Zn at 2.52 Å (4 O)", "Bader_charge_e": -0.68}], "from_the_chosen_site_Å": 6.7, "film's_change": {"furthest_move": "O by 1.77 Å", "move_over_0.5_Å": "4 O and 1 Ga", "bonds_broken": "3 Ga–O", "bonds_made": "3 Ga–O"}, "atoms_within_3.5_Å_xyz": "Cl 0.00 0.00 0.00; Ga 1.32 1.94 -0.58; Zn 0.78 -2.17 1.01; O -1.03 -2.53 0.01; Ga -1.54 -1.65 -1.55; O -0.34 2.84 0.01; Ga -1.41 2.14 1.33; O 2.21 0.85 -1.84; O 2.43 1.53 0.87; O 2.63 -1.58 0.60; Zn 2.70 -1.01 -1.29; O -0.45 1.53 2.75; O -0.62 -1.00 -2.99; Zn 2.31 0.16 2.25; O -2.73 0.91 1.54; O -2.83 -0.30 -1.79; O -0.80 1.99 -2.63; O 1.11 -1.35 2.99", "its_own_atoms'_wavenumbers_cm⁻¹": [279, 180, 147], "formation_energy_eV": {"r²SCAN": -1.05, "HSE06": -0.89, "DD-PBE0": -1.48, "HISS": -1.29, "HSE06, relaxed": -0.92}, "of_which_the_images'_correction_in_r²SCAN_eV": 0.13, "to_add_for_a_free_energy_eV": {"against": "1 bar of Cl₂", "100 °C": 0.34}}], "note_on_the_runs": "A run of rough relaxations has up to four, with the time of all and the steps of the longest.", "run_times": ["rough r²SCAN relaxations of a search, in our DFT code, 18 runs (174 to 175 atoms): 99 to 1,664 s each on 4 vCPUs (AMD EPYC, Intel Xeon).", "relaxations with a learned potential, and not DFT (175 atoms): 8 s on one shared H100.", "r²SCAN relaxation and single point, in our DFT code, 2 runs (174 to 175 atoms): 343 to 545 s each on 8 vCPUs (Intel Xeon).", "single points in HSE06, DD-PBE0, HISS, with the search for lower states, in our DFT code, 2 runs (174 to 175 atoms): 50 to 56 s each on one H100.", "HSE06 relaxation and single point, in our DFT code, 2 runs (174 to 175 atoms): 21 to 33 s each on one H100.", "r²SCAN force constants by finite differences, in our DFT code, 2 runs (174 to 175 atoms): 264 to 514 s each on 8 vCPUs (AMD EPYC, Intel Xeon).", "the molecule Cl₂ in each method, with its modes, in our DFT code (2 atoms): 144 s on 8 vCPUs (AMD EPYC).", "single points in r²SCAN, HSE06, DD-PBE0, HISS, with the search for lower states, in our DFT code (174 atoms): 133 s on one H100.", "single points in HSE06, with the search for lower states, in our DFT code (174 atoms): 40 s on one H100."]}